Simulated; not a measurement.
{"formula": "La6SiTe5", "space_group": "C2/m", "property": "Bader charges", "method": {"name": "r²SCAN+rVV10, with Bader's analysis of the density", "program": "our DFT code", "known_error": "In our tests on over 100 crystals, our DFT code's and VASP's mean charges of an element differed by 0.01 e in the median, and by about 0.3 e at most, in perchlorates, where our DFT code's match a calculation with all the electrons."}, "notes": ["A Bader charge is not an oxidation state: in a salt it's usually smaller, and in an alloy it also counts how the atoms share the space.", "Our own script averages the atoms' charges, and gives any maximum of the density on a bond between two like atoms of a non-metal or metalloid to those atoms.", "Electrons between the atoms, as in an electride, count as an atom's unless the density has a maximum there.", "The values leave out spin–orbit coupling."], "structure": {"cell": {"a": 7.881, "b": 13.631, "c": 7.888, "beta": 109.33}, "sites": [["La", "4i", 0.2323, 0, 0.7608], ["La", "8j", 0.234, 0.1562, 0.2345], ["Si", "2a", 0, 0, 0], ["Te", "2d", 0, 0.5, 0.5], ["Te", "4g", 0, 0.3345, 0], ["Te", "4h", 0, 0.1736, 0.5]], "relaxed_in": "r²SCAN+rVV10", "starting_structure": "a calculated one from the Alexandria database"}, "values": {"mean_charges_e": {"La": 1.51, "Si": -2.06, "Te": -1.41}, "mean_basin_volumes_Å3": {"La": 24.7, "Si": 37.4, "Te": 42.9}}, "ground_state": {"method": "r²SCAN+rVV10", "program": "our DFT code", "energy_above_hull_meV_per_atom": 0, "magnetic_order": "none"}, "run_times": {"this_property": ["Our DFT code, r²SCAN+rVV10 single point with Bader charges (12 atoms, 252 k-points): 24 s on 16 vCPUs (AMD EPYC)."]}}